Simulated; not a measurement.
{"formula": "CsK2TaTe4", "space_group": "I-42m", "property": "refractive index and optical absorption", "method": {"name": "r²SCAN+rVV10 by independent particles, moved to HSE06's gap, without excitons, local fields, phonons or spin–orbit coupling", "program": "dft", "known_error": "In our tests on 54 crystals with direct gaps over 1.2 eV, it missed the refractive index measured below the gap by 3% on average, while Abbe numbers were about a quarter too high, and absorption near the edge was often only half the measured."}, "notes": ["If p, d or f levels of Te form a band edge, spin–orbit coupling mixes them, which can brighten a weak or forbidden transition, though not one that parity forbids, and can shrink the spread between polarisations.", "The onsets share the error of HSE06's gap. In our tests on 150 semiconductors to which it gave 1 to 4 eV, HSE06 missed the measured gap by 0.3 eV on average, and was up to about 1 eV too narrow in ionic ones.", "Coordinates of k are in the reciprocal axes of the conventional cell.", "The remaining notes are on the crystal's structure and ground state.", "The gap in r²SCAN+rVV10 is typically 20 to 30% too narrow, by our tests.", "With spin–orbit coupling a gap in r²SCAN+rVV10 is usually too narrow, so it needn't be nearer the real one than the gap without."], "caution": "Some of these results are doubtful; see the notes after them.", "structure": {"cell": {"a": 8.464, "c": 9.121}, "sites": [["Cs", "2a", 0, 0, 0], ["K", "4c", 0, 0.5, 0], ["Ta", "2b", 0, 0, 0.5], ["Te", "8i", 0.1794, 0.1794, 0.3347]], "relaxed_in": "r²SCAN+rVV10", "starting_structure": "a calculated one from the Open Quantum Materials Database"}, "values": {"refractive_index_at_long_wavelengths": 2.35, "electronic_permittivity": 5.51, "refractive_index_at_589_nm": 2.84, "refractive_index_at_589_nm_by_polarisation": {"across c": 2.84, "along c": 2.83}, "birefringence_at_long_wavelengths": 0.019, "birefringence_at_589_nm": 0.016, "abbe_number": null, "onset_of_direct_absorption_at_1_per_μm_eV": 1.93, "onset_above_band_gap_eV": 0.05, "onset_of_direct_absorption_at_10_per_μm_eV": 2.43, "direct_absorption_at_589_nm_per_μm": 3.0, "efficiency_of_an_ideal_solar_cell_0.5_μm_thick_by_direct_absorption_percent": 23.4}, "ground_state": {"method": "r²SCAN+rVV10", "program": "dft", "energy_above_hull_meV_per_atom": 35, "magnetic_order": "none"}, "notes_on_the_results": {"notes": ["Every transition is moved up by 0.43 eV, which makes the least direct gap 1.88 eV, as in HSE06. That is also its band gap.", "The transition across r²SCAN+rVV10's least direct gap, at the zone-boundary point k = (0, 0, 1), is weak: its Kane energy 2|p|²/m is 0.88 eV, as a mean over polarisations (0.00 across c and 2.6 along c). The first transition at that point whose mean Kane energy is 1 eV or more lies 0.26 eV higher.", "Some polarisation reaches 1 per μm at 1.88 eV, and at 2.09 eV all of them do, a spread of 0.20 eV. By axis, it is first reached at 2.09 eV across c and 1.88 eV along c.", "Up to 9 eV, the mean ε₂, smoothed by 0.1 eV, has peaks of 7.9 at 3.6 eV, 6.3 at 4.3 eV, 8.0 at 6.2 eV and 5.6 at 7.0 eV.", "Light of 589 nm lies above the direct gap, so the index there is the real part of a complex one, which we haven't tested and which can change fast with the wavelength. The mean index rises by 0.2237 from 656 to 486 nm, for an Abbe number of 8.2, which doesn't count, since the crystal absorbs at or near those wavelengths.", "Sunlight (AM1.5G) offers 17.5 mA/cm² above the band gap of 1.88 eV, of which a film 500 nm thick on a mirror, with no reflection at its front, absorbs 16.1. With only the radiative loss of a perfect absorber with that gap, a film's efficiency would be 23.4%.", "Spin–orbit coupling, which is left out, narrows the least direct gap by 0.12 eV, and may move the onsets by as much."]}, "run_times": {"this_property": ["HSE06 single point with band energies (8 atoms, 75 k-points, bands at 2 k-points): 28 s on 16 vCPUs (AMD EPYC).", "r²SCAN+rVV10 single point with independent-particle optics (8 atoms, 75 k-points, 112 bands, k·p interpolation between the k-points): 48 s on 4 vCPUs (AMD EPYC).", "r²SCAN+rVV10 single point with independent-particle optics (8 atoms, 75 k-points, 1 k-point for the optics, 20 empty bands): 26 s on 4 vCPUs (AMD EPYC).", "Together these used 12 vCPU-minutes."]}}